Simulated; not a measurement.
{"formula": "Cs2ZnSiTe4", "space_group": "Fddd", "property": "relaxed structure and formation energy", "method": {"name": "r²SCAN+rVV10", "program": "dft"}, "notes": ["A learned potential took the relaxation's first steps, and DFT finished it. No distortion of lower symmetry was looked for, except any that an order of spins or orbitals brings, so the crystal may be unstable against one.", "The values with spin–orbit coupling rest on a further run, with no atom moved. All the others leave it out.", "The hull is built from a list of measured and predicted phases of these elements, in the same method. Most of those were relaxed by a learned potential and then loosely by DFT, which in a few left the potential's cell as it was.", "The formation energy is relative to bcc Cs, hcp Zn, diamond Si and trigonal Te.", "The gap in r²SCAN+rVV10 is typically 20 to 30% too narrow, by our tests."], "values": {"formation_energy_eV_per_atom": -0.755, "energy_above_hull_meV_per_atom": 34, "cohesive_energy_eV_per_atom": 3.01, "band_gap_eV": 1.61, "gap_is_direct": true, "least_direct_gap_eV": 1.61, "density_g_per_cm3": 4.56, "volume_Å3_per_atom": 39.58, "magnetic_order": "none", "formation_energy_with_spin_orbit_eV_per_atom": -0.749, "band_gap_with_spin_orbit_eV": 1.54, "least_direct_gap_with_spin_orbit_eV": 1.54, "dimensions_of_bonding": 3, "is_polar": false, "nearest_neighbours_Å": {"Si–Te": 2.52, "Zn–Te": 2.66, "Cs–Te": 3.9}, "neighbours": {"Cs": "8 Te at 3.90 to 4.08 Å", "Zn": "4 Te at 2.66 Å [ZnTe₄ tetrahedron, angles 97 to 118°]", "Si": "4 Te at 2.52 Å [SiTe₄ tetrahedron, angles 105 to 115°]", "Te": "1 Si at 2.52 Å, 1 Zn at 2.66 Å (Si–Te–Zn 79°) and 4 Cs at 3.90 to 4.08 Å"}, "shortest_distances_of_other_pairs_Å": {"Zn–Si": 3.3}, "lowest_mixture_of_other_formulas": [{"formula": "Cs2SiTe3", "space_group": "C2/m", "share_of_atoms": 0.429, "formation_energy_eV_per_atom": -0.845, "structure_is_by_analogy": true}, {"formula": "Cs2Zn3Te4", "space_group": "Ibam", "share_of_atoms": 0.321, "formation_energy_eV_per_atom": -0.86, "structure_is_by_analogy": true}, {"formula": "Cs2ZnSi3Te8", "space_group": "P2_12_12_1", "share_of_atoms": 0.25, "formation_energy_eV_per_atom": -0.524, "structure_is_by_analogy": true}], "energy_above_that_mixture_meV_per_atom": 15}, "structure": {"origin_choice": 2, "cell": {"a": 6.593, "b": 14.271, "c": 26.925}, "sites": [["Cs", "16g", 0.125, 0.125, 0.3064], ["Zn", "8a", 0.125, 0.125, 0.125], ["Si", "8b", 0.125, 0.125, 0.625], ["Te", "32h", 0.1089, 0.2796, 0.8209]], "relaxed_in": "r²SCAN+rVV10", "before_relaxation": {"source": "a calculated one from the Alexandria database", "space_group": "Fddd", "origin_choice": 2, "cell": {"a": 6.673, "b": 15.172, "c": 27.465}, "sites": [["Cs", "16g", 0.125, 0.125, 0.3075], ["Zn", "8a", 0.125, 0.125, 0.125], ["Si", "8b", 0.125, 0.125, 0.625], ["Te", "32h", 0.1069, 0.2819, 0.8226]]}}, "notes_on_the_results": {"notes": ["Through its 4 Te, Zn shares edges with 2 Si. Through its 4 Te, Si shares edges with 2 Zn. That count leaves out Cs.", "The crystal lies 34 meV per atom above another structure of this formula, one from our own calculations in space group Fddd too but with its atoms arranged differently. That structure has a formation energy of −0.789 eV per atom and 39.5 Å³ per atom, and is listed with 16 atoms in its primitive cell. On its own mesh of k-points, that structure's gap is 1.7 eV in r²SCAN+rVV10.", "The relaxed crystal is itself among the listed phases, one from Alexandria.", "No moments survive from a start with parallel spins.", "The band gap is direct, at Γ."], "on_the_method": {"known_error": "On compounds with a large volume per atom in our tests, it missed measured formation enthalpies by 0.06 eV per atom and volumes by 1.7% on average. Its competing phases and elements may have used any of our builds. Put on one zero, their energies agreed within 0.13 meV per atom in nine of ten, but about one magnetic run in fifty ended in another state."}}, "run_times": {"relaxation_and_ground_state": ["The learned potential PET-MAD, first guess at the structure, which DFT may not use (16 atoms): 18 s on 4 vCPUs (AMD EPYC).", "r²SCAN+rVV10 single point, 2 runs (16 atoms): 16 s (12 k-points) and 47 s (20 k-points, spin-polarised) on 4 vCPUs (Intel Xeon).", "r²SCAN+rVV10 relaxation, 2 runs (16 atoms): 16 s (81 k-points, 2 steps) and 26 s (20 k-points, 6 steps) on 16 vCPUs (Intel Xeon).", "r²SCAN+rVV10 single point with band energies, 3 runs (16 atoms, 20 k-points): from 12 s (bands at 18 k-points) to 24 s (bands at 32 k-points) on 16 vCPUs (Intel Xeon), summing to 54 s.", "r²SCAN+rVV10+SOC single point with band energies (16 atoms, 12 k-points, bands at 9 k-points): 24 s on 16 vCPUs (Intel Xeon).", "Together these used 37 vCPU-minutes."]}}